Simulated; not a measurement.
{"formula": "Rb2MgPu2Se6", "space_group": "C2/m", "property": "magnetic ground state among collinear orders", "method": {"name": "r²SCAN+rVV10", "program": "dft", "known_error": "On compounds of Ce, Yb and the actinides in our tests, it told rightly whether a magnet has a net moment or is an antiferromagnet in 29 of 41, and gave moments to 30 of 43 that have no magnetic order."}, "notes": ["The moments are spins alone, and a site's is that within a sphere whose radius is about 0.4 of its atom's shortest bond.", "A label such as Se1 counts that element's sites, in the structure's order.", "The values with spin–orbit coupling rest on a further run, with no atom moved and the spins started along c. All the others leave it out. A small change in an actinide's spin doesn't show that the coupling matters little.", "A partly filled 5f shell has several states in r²SCAN, and a calculation can end in one that is up to 0.1 eV per atom above the lowest, with another gap and another ranking of the magnetic orders.", "The moments on plutonium are the spins alone, without the orbital moment, which opposes the spin and is usually as large or larger. The real moments on plutonium, and their order, may be quite different, or they may vanish. With five 5f electrons plutonium's real moment is about 1 μB at most, and with six it is zero, so a larger spin here doesn't mean a larger real moment.", "r²SCAN puts the filled 5f levels of plutonium too high and the empty ones too low, so the real gap may be much wider than r²SCAN's.", "With spin–orbit coupling a gap in r²SCAN+rVV10 is usually too narrow, so it needn't be nearer the real one than the gap without."], "caution": "Some of these results are doubtful; see the notes after them.", "values": {"magnetic_order": "ferromagnetic", "kind_of_order_is_decided_in_this_method": true, "net_moment_μB_per_formula_unit": 8.0, "magnetisation_T": 0.27, "site_moments_μB": {"Pu": 4.18, "Se1": -0.11, "Se2": -0.11}, "with_spin_orbit": {"sizes_of_spin_moments_μB": {"Pu": 3.97}, "net_spin_moment_μB_per_formula_unit": 7.75}, "without_it_on_the_same_k_points": {"sizes_of_spin_moments_μB": {"Pu": 4.18}, "net_spin_moment_μB_per_formula_unit": 8.0}, "list_of_orders": [{"order": "parallel spins", "energy_meV_per_magnetic_atom": 0}, {"order": "spins opposed in none of the Pu–Pu pairs at 4.04 Å, half at 4.12 Å and none at 8.34 Å", "energy_meV_per_magnetic_atom": 8.7}, {"order": "spins opposed in none of the Pu–Pu pairs at 4.04 Å, half at 4.12 Å and all at 8.34 Å", "energy_meV_per_magnetic_atom": 9.5}, {"order": "spins opposed in all of the Pu–Pu pairs at 4.04 Å, half at 4.12 Å and none at 8.34 Å", "energy_meV_per_magnetic_atom": 18.8}]}, "structure": {"cell": {"a": 7.18, "b": 12.15, "c": 8.341, "beta": 105.75}, "sites": [["Rb", "4g", 0, 0.1667, 0], ["Mg", "2c", 0, 0, 0.5], ["Pu", "4h", 0, 0.3336, 0.5], ["Se", "4i", 0.2655, 0, 0.3095], ["Se", "8j", 0.2293, 0.1659, 0.6898]], "relaxed_in": "r²SCAN+rVV10", "starting_structure": "a calculated one from the Alexandria database"}, "ground_state": {"method": "r²SCAN+rVV10", "program": "dft", "energy_above_hull_meV_per_atom": 57}, "notes_on_the_results": {"notes": ["By their coarse meshes of k-points, the list's energies can be several meV off.", "This is the lowest state found from 13 collinear starts. The list's distances and energies, per Pu, are from rougher runs with fewer k-points, on the structure relaxed from parallel spins. With the two compared states relaxed and with the full k-points, the best other state lies 7.6 meV per Pu higher. The list leaves out further states, from +19.0 up."]}}